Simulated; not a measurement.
{"fragment": "AlH(N(CH3)2)", "formula": "AlC2H7N", "face": "CoAl(110)", "about": "Part of a network of reactions for the thermal atomic layer deposition of CoAl on itself. The slab was cut from the crystal at rev-vdW-DF2's lattice (a = 2.839 Å), and is 6.2 Å thick, with its lowest 50% of atoms held and Al and Co outermost. It's the face that NiAl and RhAl have lowest in rev-vdW-DF2, and its surface energy is 5% above that of CoAl's own lowest, (210), at the middle of the film's range of chemical potentials. In rev-vdW-DF2's tests of this slab with Cl, CO and an adatom, a finer k-mesh than the energies' moved an energy of adsorption by up to 0.02 eV (0.8%), a wider cell (where the site was the same) by 0.006 eV (0.3%), and more held layers by 0.04 eV (1.9%), where the percentages are of those energies' mean size. The clean slab has no moment in rev-vdW-DF2, but r²SCAN+rVV10 has a magnetic state that is 41 meV an atom lower, which isn't used.", "method": "Plane-wave PAW DFT. rev-vdW-DF2 made the structures and vibrations, from starts that learned potentials proposed, and r²SCAN+rVV10, optB88-vdW and RPBE are single points on those structures. optB88-vdW is close kin to rev-vdW-DF2, so their agreement shows little, and RPBE has no dispersion, so it binds large fragments too weakly. A star marks what is adsorbed. Each fragment is alone in its cell on a clean face, where a film that grows is crowded and rough. Energies are electronic, with no zero-point energy unless they say so. The slab is Al32Co32, with its lowest 32 atoms held, in a cell of 0.91 nm² by 25 Å, with a dipole correction. Its k-mesh is 2×2 shifted for structures and 3×3 shifted for energies, which are extrapolated from a Gaussian smearing of 0.2 eV. Each energy had a search for lower electronic states. rev-vdW-DF2's also tested for a magnet, and the other methods have spin only where it found one. Free molecules and solids were relaxed in rev-vdW-DF2 too, in cells and meshes of their own, and each method has one cutoff for them and the slab. Atoms count as bonded within 1.22 times the sum of their covalent radii plus 0.1 Å, and hollows of different stacking aren't told apart. Wavenumbers are with the slab held still, so by the reduced mass the stretch of a bond to one of its atoms is too low, by up to about half where that atom is much the lighter.", "search": "The learned potential PET-MAD relaxed 112 starts, which were made by docking it at random sites. It then tried 64 changes to the lowest. Another learned potential relaxed 144 more starts. DFT relaxed 2 of the proposed structures.", "known_errors": ["Against 9 binding energies of H, O and small molecules on Ru, Rh and Ir, derived from measurements, the mean absolute error was 0.33 eV (29% of the mean size) in rev-vdW-DF2, 0.49 (43%) in r²SCAN+rVV10, 0.33 (29%) in optB88-vdW and 0.29 (25%) in RPBE. In rev-vdW-DF2, all of them were too strong. RPBE's error is mostly that of NH₃ and two alkanes, which it binds too weakly or not at all. In rev-vdW-DF2, 7 differences between them of over 0.2 eV (0.61 on average) were 25% off, and 100% had the right sign. So rev-vdW-DF2 missed our pass mark (0.2 eV and 25%, with differences under 50% off and 85% right in sign). Trends between faces are barely tested. No measured case had a halogen, a precursor or a large ligand, or was on Mo or a compound.", "In all 26 whole reactions that were checked against tabulated enthalpies (of metal halides, carbonyls and RuO₄), all four methods put the way from the gaseous precursor to the film too far uphill, by a mean 1.6 to 1.9 eV a molecule (47% to 57% of the mean size). Their spread doesn't show this error, and how it's shared among the steps is unknown.", "A random 75 early fragments were searched again, about three times as hard and from another seed. In rev-vdW-DF2 that found a state over 0.1 eV lower (3% of a mean formation energy) in 6 of them, by at most 0.8 eV. The larger ones among them had had about 50 to 65 starts on PET-MAD, where later ones have 112."], "first_starts_that_became_something_else_on_PET-MAD": {"Al(N(CH3)2)* + H*": 23}, "formation_energy_eV": {"reaction": "Al(solid) + 2 CH4(g) + NH3(g) → AlH(N(CH3)2)* + 2 H2(g)", "rev-vdW-DF2": -0.61, "r²SCAN+rVV10": -0.64, "optB88-vdW": -0.71, "RPBE": 0.33, "range": "1.04 eV, 182% of their mean size (0.10 eV without RPBE)", "signs": "differ, but only by RPBE's"}, "in_rev-vdW-DF2": {"bonded": "Al to 2 Al and 2 Co; H to 1 Co", "bonds_to_the_slab_Å": {"Al1–Co(s)": [2.32, 2.38], "Al1–Al(s)": [2.78, 2.78], "H11–Co(s)": [1.54]}, "own_bonds_Å": {"Al1–N6": 1.78, "C2–N6": 1.45, "N6–C7": 1.45, "Al1–H11": 1.96}, "bader_charge_e": 0.67, "bader_charges_e": {"Al1": 1.8, "C2": 0.35, "N6": -1.42, "C7": 0.36}, "work_function_eV": {"clean": 5.0, "with_it": 4.45}, "d_band_centre_of_the_bonded_atoms_when_clean_eV": -0.72, "largest_move_of_a_slab_atom_Å": 0.14, "wavenumbers_cm-1": "28 44 53 143 150 181 202 234 254 270 287 383 645 664 980 1054 1075 1121 1156 1261 1397 1420 1421 1430 1447 1468 1758 2869 2875 2901 2911 2982 2992", "poses_and_their_eV_above_it_on_the_structures_mesh": [["Al to 2 Al and 2 Co; H to 1 Co", 0.0], ["Al to 2 Al and 2 Co; N to 1 Al", 0.62]], "structure_Å": "Al1 0.00 0.00 1.76; C2 0.72 1.05 4.29; H3 1.49 0.60 4.95; H4 1.23 1.75 3.61; H5 0.03 1.63 4.93; N6 0.01 0.03 3.54; C7 -0.67 -0.93 4.39; H8 0.05 -1.46 5.05; H9 -1.20 -1.68 3.79; H10 -1.41 -0.43 5.05; H11 -1.12 -1.57 1.42; Al(s) 1.65 -1.26 -0.08; Al(s) -1.74 1.14 -0.08; Co(s) -0.88 -1.25 -0.06; Co(s) 0.75 1.07 -0.16"}, "run_times": ["a search for a fragment's poses with the learned potential PET-MAD (75 atoms): 748 s on 16 vCPUs (AMD EPYC).", "relaxations with a learned potential, and not DFT (75 atoms): 28 s on one shared H100.", "rev-vdW-DF2 relaxation of a slab, 3 runs (64 to 75 atoms): 17 to 163 s each on 16 vCPUs (AMD EPYC).", "rev-vdW-DF2 single point on a slab, with a search for lower electronic states, 3 runs (64 to 75 atoms): 11 to 368 s each on 16 vCPUs (AMD EPYC).", "r²SCAN+rVV10 single point on a slab, with a search for lower electronic states, 2 runs (64 to 75 atoms): 66 to 192 s each on 16 vCPUs (AMD EPYC, Intel Xeon).", "optB88-vdW single point on a slab, with a search for lower electronic states, 2 runs (64 to 75 atoms): 23 to 47 s each on 16 vCPUs (AMD EPYC).", "RPBE single point on a slab, with a search for lower electronic states, 2 runs (64 to 75 atoms): 18 to 55 s each on 16 vCPUs (AMD EPYC, Intel Xeon).", "rev-vdW-DF2 force constants of an adsorbate by finite differences in the DFT code, 2 runs (75 atoms): 351 to 704 s each on 16 vCPUs (AMD EPYC, Intel Xeon)."]}